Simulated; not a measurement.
{"material": "amorphous Ga₀.₆Pr₀.₄O₀.₉₁N₀.₃₉ on GaN", "family": "amorphous insulators on GaN and silicon carbide", "design": {"channel": "GaN", "host": "Ga", "guest": "Pr", "share": 0.4, "nitrogen": 0.3}, "what": "one cell of amorphous Ga₀.₆Pr₀.₄O₀.₉₁N₀.₃₉", "formula": "Ga30Pr20N20O45", "method": "Quenched from the melt with the learned potential PET-MAD, which also gave the vibrations, and relaxed with its cell in r²SCAN (our DFT code). The gap with vibrations is from one snapshot, so its difference from the gap at rest is noisy. A gap is at Γ. It passes over one filled level for every 20 anions, and up to as many empty ones that are spread over fewer than ten atoms. The optical permittivity is from r²SCAN in VASP.", "check_against_measurements": {"summary": "Barriers for holes were compared with 18 photoemission values from three groups, mostly of simple oxides on GaN. A change of insulator within one group's values was 0.63 eV off, against 1.03 eV for predicting no change, but among the metal oxides alone it was hardly better than predicting no change. Barriers for electrons failed the same check (1.6 eV off, no better than no change), and oxynitrides, the interface's own dipole and the other properties are unchecked.", "properties": {"barrier for holes": {"bar": "missed, with an error in a change of 0.63 eV, where 0.5 was allowed and predicting no change gives 1.03", "least_change_taken_as_resolved": "0.65 eV"}}, "failed": {"barrier for electrons": "an error in a change of 1.63 eV, against a bar of 0.50 and 1.60 for predicting no change"}}, "known_limit": "Against 12 measured cases on GaN and SiC, ten of this method's conduction edges were within about 0.8 eV, as often high as low. MgO's was about 3 eV too low, and that of an oxide of Al and Ti 1.5 eV too high. So a change in the barrier for electrons between insulators was no better than predicting none. Where our DFT code holds a lanthanide's 4f shell in the core, it uses pslibrary's PAW files with an added f projector. That projector was set by agreement with VASP, so a repeat in VASP isn't wholly independent.", "caveats": ["The learned potential treated Pr as La. DFT has Pr with its 4f shell in the core, so the edges leave out any 4f levels.", "By our own rule, a cell is partly crystallised if its cations' strongest Bragg peak is over half a perfect crystal's. Glassy ones have 0.15 to 0.4 of it, and some lie between.", "The hybrid's gaps of these glasses can miss those of real films by about 2 eV either way. Silica's is 9.9 eV against a measured 8.9 (Afanas'ev and Stesmans, 2000), and MgO's barriers on GaN are 2.3 eV for holes and 0.1 for electrons, against a measured 1.2 and 2.8 (Supardan and colleagues, 2019)."], "quench_ps": 13.8, "partly_crystallised": false, "density_g_cm3": 5.759, "optical_permittivity_zz": 4.441, "gap_ev": {"r2scan": 2.41, "hse06": 3.251, "dielectric_dependent_pbe0": 3.773, "dielectric_dependent_pbe0_with_vibrations": 3.783}, "cations": {"Ga": {"anions_around": 4.033, "median_bond_angstrom": 1.899}, "Pr": {"anions_around": 6.6, "median_bond_angstrom": 2.498}}, "largest_force_left_ev_angstrom": 0.045, "structure_from_learned_potential": {"lattice_angstrom": [[12.06, 0.0, 0.0], [0.0, 12.06, 0.0], [0.0, 0.0, 12.06]], "sites_fractional": [["N", 0.4781, 0.8018, 0.4667], ["Ga", 0.2279, 0.9631, 0.9901], ["N", 0.8277, 0.9579, 0.114], ["N", 0.744, 0.5726, 0.7703], ["Ga", 0.74, 0.0807, 0.0692], ["O", 0.9281, 0.5481, 0.6016], ["Pr", 0.0007, 0.9177, 0.1853], ["Pr", 0.1371, 0.7675, 0.4098], ["Ga", 0.4117, 0.7594, 0.6034], ["Pr", 0.6862, 0.8515, 0.216], ["O", 0.2133, 0.0367, 0.6873], ["Ga", 0.5033, 0.08, 0.2347], ["O", 0.4169, 0.7172, 0.9481], ["Pr", 0.7277, 0.3302, 0.9147], ["O", 0.6914, 0.7004, 0.3792], ["Pr", 0.7401, 0.4775, 0.4279], ["Ga", 0.2365, 0.5689, 0.5967], ["Ga", 0.8126, 0.3321, 0.1512], ["N", 0.8253, 0.1386, 0.4402], ["Pr", 0.2479, 0.6749, 0.0561], ["N", 0.4973, 0.686, 0.7106], ["N", 0.392, 0.0662, 0.5306], ["Pr", 0.892, 0.9552, 0.5011], ["O", 0.0269, 0.0287, 0.3506], ["O", 0.8878, 0.2298, 0.8556], ["Pr", 0.9756, 0.2245, 0.352], ["O", 0.6292, 0.1268, 0.5639], ["N", 0.2044, 0.2862, 0.0436], ["Pr", 0.2568, 0.1578, 0.1829], ["N", 0.9148, 0.5599, 0.3466], ["O", 0.8411, 0.4498, 0.0408], ["Ga", 0.0117, 0.7557, 0.9364], ["N", 0.3982, 0.3164, 0.8677], ["O", 0.4599, 0.3074, 0.5786], ["O", 0.037, 0.1567, 0.5938], ["O", 0.802, 0.6801, 0.1715], ["O", 0.1646, 0.5003, 0.2073], ["Ga", 0.9982, 0.5277, 0.4704], ["Pr", 0.982, 0.5478, 0.1544], ["N", 0.7057, 0.8117, 0.6226], ["Pr", 0.0015, 0.3456, 0.661], ["Ga", 0.9003, 0.5948, 0.7466], ["Ga", 0.4553, 0.4313, 0.9569], ["N", 0.1273, 0.2561, 0.8078], ["Ga", 0.7779, 0.8893, 0.975], ["Ga", 0.2557, 0.4121, 0.1137], ["Pr", 0.1768, 0.0684, 0.4846], ["O", 0.8591, 0.7706, 0.9313], ["O", 0.2544, 0.8946, 0.4599], ["O", 0.4456, 0.1807, 0.1287], ["N", 0.7959, 0.3494, 0.5931], ["Ga", 0.4528, 0.7859, 0.8169], ["O", 0.6509, 0.7992, 0.0204], ["O", 0.2614, 0.7165, 0.609], ["Ga", 0.6509, 0.6767, 0.6875], ["Ga", 0.1002, 0.5446, 0.8278], ["O", 0.0452, 0.7258, 0.0859], ["O", 0.4751, 0.1191, 0.7544], ["O", 0.1535, 0.842, 0.9243], ["O", 0.1743, 0.488, 0.7046], ["Ga", 0.495, 0.1743, 0.4957], ["Ga", 0.6383, 0.8105, 0.4836], ["O", 0.3706, 0.8801, 0.7115], ["Ga", 0.4005, 0.94, 0.4355], ["Ga", 0.495, 0.8274, 0.0271], ["N", 0.3875, 0.9933, 0.2902], ["N", 0.593, 0.4537, 0.0169], ["N", 0.7424, 0.0262, 0.9017], ["O", 0.6108, 0.5191, 0.5836], ["Pr", 0.7156, 0.6125, 0.0013], ["O", 0.3555, 0.5075, 0.0478], ["Pr", 0.2247, 0.4085, 0.3735], ["O", 0.7341, 0.3826, 0.2701], ["Ga", 0.0953, 0.1227, 0.7398], ["Ga", 0.8411, 0.6918, 0.3227], ["N", 0.7158, 0.2304, 0.0838], ["Pr", 0.6419, 0.9833, 0.719], ["Pr", 0.0247, 0.3244, 0.9664], ["O", 0.1416, 0.0171, 0.1046], ["O", 0.9638, 0.4608, 0.8179], ["Ga", 0.6831, 0.0962, 0.4056], ["O", 0.3454, 0.359, 0.2362], ["Ga", 0.8703, 0.0815, 0.8214], ["Ga", 0.256, 0.2489, 0.8972], ["O", 0.6879, 0.9385, 0.4001], ["Ga", 0.7039, 0.4393, 0.6822], ["N", 0.5612, 0.1743, 0.3481], ["Ga", 0.7744, 0.1979, 0.5797], ["O", 0.1789, 0.2211, 0.3519], ["O", 0.5352, 0.4697, 0.3733], ["N", 0.2775, 0.7389, 0.2524], ["O", 0.286, 0.0886, 0.9169], ["Ga", 0.3523, 0.8688, 0.2061], ["O", 0.0059, 0.0117, 0.7992], ["O", 0.1433, 0.5808, 0.4703], ["Ga", 0.4886, 0.4502, 0.5204], ["O", 0.9243, 0.8173, 0.3474], ["O", 0.5991, 0.0134, 0.1296], ["O", 0.9619, 0.3126, 0.1767], ["N", 0.3655, 0.9197, 0.0571], ["Pr", 0.4482, 0.6569, 0.3242], ["O", 0.5024, 0.7747, 0.1836], ["N", 0.0277, 0.6829, 0.7967], ["Ga", 0.4756, 0.2781, 0.7382], ["O", 0.3528, 0.5181, 0.5064], ["O", 0.8098, 0.0764, 0.6755], ["Ga", 0.3663, 0.0347, 0.6808], ["O", 0.1266, 0.5228, 0.9757], ["O", 0.527, 0.9082, 0.8752], ["O", 0.0535, 0.8784, 0.5561], ["Pr", 0.5474, 0.3407, 0.2046], ["O", 0.0416, 0.3783, 0.4638], ["Pr", 0.4735, 0.082, 0.9625], ["Pr", 0.145, 0.8481, 0.719], ["O", 0.6143, 0.3375, 0.7593]]}, "structure_after_r2scan": {"lattice_angstrom": [[12.229, -0.103, 0.189], [-0.103, 11.691, 0.058], [0.189, 0.058, 11.923]], "sites_fractional": [["N", 0.4786, 0.7842, 0.4727], ["Ga", 0.2314, 0.9627, 0.9705], ["N", 0.8119, 0.9631, 0.1159], ["N", 0.747, 0.5719, 0.7766], ["Ga", 0.7215, 0.0811, 0.0669], ["O", 0.9131, 0.5616, 0.5915], ["Pr", 0.9887, 0.9272, 0.1663], ["Pr", 0.1225, 0.7777, 0.3878], ["Ga", 0.4252, 0.7455, 0.6194], ["Pr", 0.6803, 0.8411, 0.2176], ["O", 0.2077, 0.0276, 0.6871], ["Ga", 0.4897, 0.0796, 0.2446], ["O", 0.4102, 0.7354, 0.9683], ["Pr", 0.7402, 0.3352, 0.9147], ["O", 0.7048, 0.6971, 0.3813], ["Pr", 0.7466, 0.4852, 0.4289], ["Ga", 0.2379, 0.558, 0.595], ["Ga", 0.8111, 0.3199, 0.1552], ["N", 0.8317, 0.1256, 0.4367], ["Pr", 0.2391, 0.6789, 0.0459], ["N", 0.5166, 0.6969, 0.7327], ["N", 0.3891, 0.06, 0.5454], ["Pr", 0.8752, 0.937, 0.5243], ["O", 0.0779, 0.032, 0.3119], ["O", 0.8934, 0.2306, 0.8547], ["Pr", 0.988, 0.2165, 0.3542], ["O", 0.6332, 0.1193, 0.5632], ["N", 0.2145, 0.277, 0.0499], ["Pr", 0.2376, 0.1256, 0.1864], ["N", 0.93, 0.5686, 0.3406], ["O", 0.8485, 0.4451, 0.0475], ["Ga", 0.0145, 0.773, 0.9186], ["N", 0.4056, 0.3134, 0.8704], ["O", 0.4713, 0.3069, 0.5821], ["O", 0.0445, 0.1541, 0.5942], ["O", 0.8068, 0.6858, 0.1683], ["O", 0.1513, 0.4874, 0.1964], ["Ga", 0.0012, 0.5343, 0.4706], ["Pr", 0.9799, 0.5596, 0.1412], ["N", 0.7158, 0.816, 0.6154], ["Pr", 0.9994, 0.3389, 0.6627], ["Ga", 0.8992, 0.5982, 0.7426], ["Ga", 0.4582, 0.44, 0.9532], ["N", 0.1288, 0.2496, 0.8138], ["Ga", 0.7725, 0.8897, 0.9752], ["Ga", 0.2651, 0.4131, 0.1118], ["Pr", 0.1857, 0.0624, 0.4869], ["O", 0.8623, 0.7791, 0.9236], ["O", 0.2534, 0.8667, 0.4903], ["O", 0.4315, 0.192, 0.1495], ["N", 0.7997, 0.3498, 0.5892], ["Ga", 0.4508, 0.7947, 0.8324], ["O", 0.6464, 0.795, 0.0196], ["O", 0.2883, 0.6841, 0.6591], ["Ga", 0.6626, 0.6808, 0.6946], ["Ga", 0.0901, 0.5425, 0.8221], ["O", 0.0408, 0.7444, 0.0743], ["O", 0.4862, 0.1182, 0.7562], ["O", 0.1675, 0.8345, 0.9026], ["O", 0.1547, 0.4754, 0.6943], ["Ga", 0.4977, 0.1653, 0.5015], ["Ga", 0.6354, 0.8039, 0.4832], ["O", 0.3728, 0.8771, 0.7216], ["Ga", 0.3954, 0.9249, 0.453], ["Ga", 0.4946, 0.8512, 0.0396], ["N", 0.372, 0.991, 0.3091], ["N", 0.5895, 0.4633, 0.0205], ["N", 0.7345, 0.0298, 0.9019], ["O", 0.613, 0.5224, 0.5885], ["Pr", 0.7197, 0.6139, 0.9962], ["O", 0.3384, 0.5129, 0.014], ["Pr", 0.2198, 0.4193, 0.3661], ["O", 0.7394, 0.3796, 0.2748], ["Ga", 0.0933, 0.1122, 0.745], ["Ga", 0.8499, 0.6988, 0.3191], ["N", 0.7004, 0.2347, 0.0834], ["Pr", 0.6353, 0.9849, 0.7272], ["Pr", 0.0315, 0.3179, 0.9751], ["O", 0.1252, 0.0227, 0.0643], ["O", 0.9538, 0.4592, 0.8165], ["Ga", 0.6871, 0.0933, 0.401], ["O", 0.3681, 0.4379, 0.2341], ["Ga", 0.867, 0.0788, 0.8236], ["Ga", 0.2593, 0.2486, 0.8944], ["O", 0.6807, 0.9334, 0.3932], ["Ga", 0.7072, 0.4388, 0.6819], ["N", 0.5635, 0.1709, 0.3507], ["Ga", 0.7764, 0.1938, 0.5754], ["O", 0.1952, 0.2278, 0.3559], ["O", 0.5494, 0.4755, 0.3754], ["N", 0.2646, 0.7327, 0.2446], ["O", 0.2991, 0.0815, 0.8813], ["Ga", 0.3451, 0.8687, 0.2121], ["O", 0.9966, 0.0014, 0.8056], ["O", 0.1457, 0.5972, 0.4754], ["Ga", 0.4934, 0.4527, 0.5195], ["O", 0.9276, 0.8316, 0.3422], ["O", 0.5789, 0.0083, 0.1266], ["O", 0.952, 0.2721, 0.1723], ["N", 0.3529, 0.9441, 0.068], ["Pr", 0.4304, 0.6373, 0.3118], ["O", 0.4938, 0.7859, 0.1928], ["N", 0.0275, 0.6861, 0.7852], ["Ga", 0.4858, 0.2787, 0.7394], ["O", 0.352, 0.508, 0.4987], ["O", 0.81, 0.0718, 0.6766], ["Ga", 0.3598, 0.0375, 0.7048], ["O", 0.1097, 0.5209, 0.9723], ["O", 0.5208, 0.9252, 0.8912], ["O", 0.049, 0.8853, 0.545], ["Pr", 0.5522, 0.3475, 0.2102], ["O", 0.0419, 0.3814, 0.464], ["Pr", 0.4688, 0.1059, 0.9702], ["Pr", 0.1616, 0.8309, 0.6921], ["O", 0.6246, 0.3312, 0.7661]]}, "run_times": ["r²SCAN and HSE06 on the channel's crystal in our DFT code (4 atoms): 11 s on 16 vCPUs (Intel Xeon).", "melt, quench and vibrations of the glass with PET-MAD, 6 runs (115 atoms): 2,279 to 2,431 s each on 4 vCPUs (AMD EPYC).", "r²SCAN relaxation of the glass in our DFT code, 6 runs (115 atoms): 299 to 989 s each on 16 vCPUs (AMD EPYC, Intel Xeon).", "levels of the glass in our DFT code, once with HSE06 and twice with dielectric-dependent PBE0, 6 runs (115 atoms): 320 to 1,504 s each on 16 vCPUs (AMD EPYC, Intel Xeon).", "melt and quench of the insulator on the channel with PET-MAD, 10 runs (291 atoms): 969 to 2,216 s each on 16 vCPUs (AMD EPYC).", "r²SCAN relaxation of the stack in our DFT code, 10 runs (381 atoms): 494 to 2,334 s each on 16 vCPUs (AMD EPYC, Intel Xeon)."]}